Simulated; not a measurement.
{"material": "amorphous Sb₅₃Te₄₇", "family": "selector and phase-change alloys", "design": {"base": "Te", "second": "Sb", "second_percent": 53, "third": null, "third_percent": 0, "fourth": null, "fourth_percent": 0}, "nominal_atomic_percent": {"Sb": 53.0, "Te": 47.0}, "method": "A learned potential (a NEP) cooled 6 melts of about 100 atoms (starting temperature 1200 K) at 2.1 to 6.3 K/ps, under 0.3 GPa, and another, PET-MAD, annealed them. r²SCAN+rVV10 then relaxed each glass's atoms and volume at 0 K. The melts were cooled under a load, which was chosen to bring six trial glasses near their measured densities. So fast a quench leaves more disorder than a real glass has, and the composition may really crystallise or unmix. The cells were relaxed in r²SCAN+rVV10 at one k-point, without spin, first by VASP and then more tightly by our DFT code, which moved a cell's atoms by up to 0.76 Å. The density, the neighbours, the spectrum and HSE06's levels are our DFT code's, of the cells as it left them. The moduli, the formation energy and any dielectric constant are VASP's, of the cells as VASP had left them. A cell counts as relaxed if no force is over 0.15 eV/Å. A learned potential proposes how the ions follow a strain or a field, and directions in which it slides are pinned. That can leave one cell's modulus a fifth too high. The moduli are Voigt's averages, an upper bound. Neighbours are counted within 0.4 Å of the sum of their covalent radii but not across four-membered rings, and their means are over the atoms. The mean bond length averages each kind of bond's median. The formation energy is from the elements' crystals and molecules, whose runs had their own cutoff and k-meshes, with no correction. The electrons' responses are plain r²SCAN's. The spectrum is our DFT code's, of independent electrons on a 2×2×2 mesh, with the empty bands raised by HSE06's shift. Tauc's line is fitted where α is 100,000 to 400,000 per cm. The index is at 1550 nm, from that spectrum alone. The index leaves out the defects' absorption, below the Tauc gap or under 0.25 eV in r²SCAN. A nearly gapless cell's index can be a fifth from the others'. In plain r²SCAN the mean gap of the cells is 0.50 eV at Γ, but 0.23 eV on the spectrum's mesh, so a gap at Γ can overstate a cell's band gap.", "check_against_measurements": {"summary": "Against measurements on chalcogenide films and glasses, this method's mean error, and its root-mean-square error in a change, were: density 3% low and 4% (32 cases, and 1 with no value); Young's modulus 14% low and 20% (32 cases); index 7% high and 11% (18 cases); dielectric constant κ 4% high and 24% (8 cases, and 2 with no value); Tauc gap 22% low and 29% (27 cases). Over amorphous materials of all sorts, they were 1% high and 2% for 50 bond lengths, and 1% high and 13% for 53 coordination numbers. Between like materials the Tauc gap did no better than predicting no change. There were too few cases to judge dielectric constant κ. No formation energy or thermal conductivity was compared. The check didn't have our DFT code's relaxation, spectra and levels, so the errors with those are untested.", "properties": {"density": {"bar": "met", "least_change_taken_as_resolved": "10%"}, "Young's modulus": {"bar": "missed, with an error in a change of 20%, against a bar of 13% and 44% for predicting no change", "least_change_taken_as_resolved": "22%"}, "refractive index": {"bar": "missed, with an error in a change of 11%, against a bar of 3.5% and 22% for predicting no change", "least_change_taken_as_resolved": "13%"}, "mean bond length": {"bar": "missed, with an error in a change of 2.7% among films, against a bar of 2% and 22% for predicting no change", "least_change_taken_as_resolved": "4%"}, "mean coordination number": {"bar": "missed, with an error in a change of 13% (15% among films), against a bar of 10% and 69% for predicting no change", "least_change_taken_as_resolved": "17%"}}, "failed": {"Tauc gap, between like materials": "an error in a change of 29%, against a bar of 9% and 24% for predicting no change"}}, "caution": "Some of these results are doubtful; see the notes after them.", "density_g_per_cm3": {"mean": 5.927, "standard_error": 0.023, "cells": 5}, "youngs_modulus_gpa": null, "refractive_index": {"mean": 5.347, "standard_error": 0.086, "cells": 5}, "tauc_gap_ev": {"mean": 0.481, "standard_error": 0.04, "cells": 5}, "mean_coordination": {"mean": 2.759, "standard_error": 0.056, "cells": 5}, "mean_bond_length_angstrom": {"mean": 2.893, "standard_error": 0.005, "cells": 5}, "formation_energy_ev_per_atom": {"mean": 0.035, "standard_error": 0.002, "cells": 5}, "reuss_lower_bound_on_youngs_modulus_gpa": null, "neighbours": {"Sb": {"Sb": {"number": 1.341, "median_distance_angstrom": 2.914}, "Te": {"number": 1.917, "median_distance_angstrom": 2.886}}, "Te": {"Sb": {"number": 2.162, "median_distance_angstrom": 2.886}, "Te": {"number": 0.034, "median_distance_angstrom": 2.835}}}, "spectrum": {"note": "Near and below the gap it includes the defect states that so fast a quench leaves. There one cell's transition can dominate, and so coarse a mesh can exaggerate it. Points that those lowest transitions dominate are left out.", "photon_energy_ev": [1.0, 1.5, 2.0, 2.5, 3.0, 3.5], "epsilon_2": [12.374, 19.976, 24.261, 24.04, 20.992, 16.697]}, "each_cells_hse06_gap_between_levels_at_gamma_ev": [0.686, 0.673, 0.587, 0.762, 0.744], "hse06_shift_of_the_spectrum_ev": 0.227, "each_cells_refractive_index": [5.16, 5.53, 5.427, 5.155, 5.49], "notes_on_the_results": {"why_null": "Values of youngs_modulus_gpa and reuss_lower_bound_on_youngs_modulus_gpa that aren't known to be sound are left out.", "remarks": ["5 of the 6 melts showed Bragg peaks at first, and ended amorphous only when cooled again, faster.", "1 of the 6 melts ended with crystallites or stacked layers, and is left out.", "Cell 1 gave no response to a field. As VASP had left it, its gap in r²SCAN is under 0.25 eV, which is too narrow for a finite field.", "Cell 2 gave no response to a field. As VASP had left it, its gap in r²SCAN is under 0.25 eV on the spectrum's finer mesh, which is too narrow for a finite field, and its response is left out.", "Cell 3 gave no response to a field. As VASP had left it, its gap in r²SCAN is under 0.25 eV, which is too narrow for a finite field.", "Cell 4 gave no response to a field. The electrons didn't reach self-consistency.", "HSE06's highest filled and lowest empty levels at Γ may be a defect's.", "HSE06's shift is how much further apart it puts the six levels on each side of the gap, on average, than r²SCAN does.", "Tauc's line is fitted to the cells' mean r²SCAN spectrum of independent electrons, raised by HSE06's shift, where α is 100,000 to 400,000 cm⁻¹.", "The cells that have a spectrum have a mean density of 5.927 g/cm³.", "These cells' mean spectrum absorbs at the index's wavelength (α is about 70,000 cm⁻¹), so that figure is the real part."]}, "run_times": ["melt and quench on a learned NEP in LAMMPS, and an anneal on PET-MAD-S 1.6, 6 runs (98 to 102 atoms): 851 to 1,510 s each on 4 vCPUs (AMD EPYC, Intel Xeon).", "r²SCAN+rVV10 relaxation in our DFT code, 5 runs (98 to 102 atoms): 91 to 277 s each on 8 vCPUs (Intel Xeon).", "r²SCAN optical spectrum and HSE06 levels in our DFT code, 5 runs (98 to 102 atoms): 165 to 487 s each on 16 vCPUs (Intel Xeon)."]}